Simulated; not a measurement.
{"series": "Responses to fields and strains: AlN with 8 Mg on cation sites and 8 Ti on cation sites, in a cell of 48 formula units, as a film", "what_changes": "the strain", "about": "These values are gathered from the members' own records, and the series may have further members that aren't given here. A pair of members is compared in the methods that have both. The methods disagree on it if two put it in opposite orders, each by more than any stated margin, and it's otherwise too close to tell if one is within that margin. Signs are counted likewise. A percentage is null where the mean size is within the margin. Agreement between methods doesn't show that they're right.", "quantities": [{"quantity": "the wurtzite phase's static permittivity along c", "methods_and_checks": ["DFT, for one domain at 0 K, from structures that the learned potential PET-MAD proposed. Each functional has its own relaxations. Against measurements, the static permittivity of stress-free cells in r²SCAN+rVV10 had errors of −35 to +15% (9 values) in AlN and its alloys."], "members": [{"member": "-3%", "r²SCAN+rVV10": 10.58, "r²SCAN": 10.62, "PBEsol": 11.39, "LDA": 11.15}, {"member": "-2%", "r²SCAN+rVV10": 10.88, "r²SCAN": 10.92, "PBEsol": 11.72, "LDA": 11.47}, {"member": "-1%", "r²SCAN+rVV10": 11.24, "r²SCAN": 11.27, "PBEsol": 12.12, "LDA": 11.87}, {"member": "0%", "r²SCAN+rVV10": 11.67, "r²SCAN": 11.68, "PBEsol": 12.6, "LDA": 12.36}, {"member": "1%", "r²SCAN+rVV10": 12.19, "r²SCAN": 12.18, "PBEsol": 13.21, "LDA": 12.99}, {"member": "2%", "r²SCAN+rVV10": 12.84, "r²SCAN": 12.79, "PBEsol": 14.0, "LDA": 13.85}, {"member": "3%", "r²SCAN+rVV10": 13.75, "r²SCAN": 13.6, "PBEsol": 15.17, "LDA": 15.2}], "agreement": {"margin": 0.05, "all methods": {"on_each_member's_sign": {"agree": 7, "disagree": 0}, "on_each_pair's_order": {"agree": 21, "disagree": 0}}, "r²SCAN against r²SCAN+rVV10": {"on_each_member's_sign": {"agree": 7, "disagree": 0}, "on_each_pair's_order": {"agree": 21, "disagree": 0}, "mean_difference": -0.0129, "mean_absolute_difference_as_percent_of_the_mean_size": 0.4, "mean_absolute_difference_in_changes_between_members_as_percent_of_their_mean_size": 5.5}, "PBEsol against r²SCAN+rVV10": {"on_each_member's_sign": {"agree": 7, "disagree": 0}, "on_each_pair's_order": {"agree": 21, "disagree": 0}, "mean_difference": 1.01, "mean_absolute_difference_as_percent_of_the_mean_size": 8.5, "mean_absolute_difference_in_changes_between_members_as_percent_of_their_mean_size": 18.2}, "LDA against r²SCAN+rVV10": {"on_each_member's_sign": {"agree": 7, "disagree": 0}, "on_each_pair's_order": {"agree": 21, "disagree": 0}, "mean_difference": 0.82, "mean_absolute_difference_as_percent_of_the_mean_size": 6.9, "mean_absolute_difference_in_changes_between_members_as_percent_of_their_mean_size": 25.4}}}, {"quantity": "the wurtzite phase's e33, in C/m²", "methods_and_checks": ["DFT, for one domain at 0 K, from structures that the learned potential PET-MAD proposed. Each functional has its own relaxations. Against measurements, the constants e of stress-free cells in r²SCAN+rVV10 had errors of −13 to +24% (14 values) in AlN and its alloys."], "members": [{"member": "-3%", "r²SCAN+rVV10": 1.1, "r²SCAN": 1.04, "PBEsol": 1.15, "LDA": 1.24}, {"member": "-2%", "r²SCAN+rVV10": 1.34, "r²SCAN": 1.28, "PBEsol": 1.4, "LDA": 1.5}, {"member": "-1%", "r²SCAN+rVV10": 1.6, "r²SCAN": 1.53, "PBEsol": 1.67, "LDA": 1.78}, {"member": "0%", "r²SCAN+rVV10": 1.9, "r²SCAN": 1.82, "PBEsol": 1.98, "LDA": 2.11}, {"member": "1%", "r²SCAN+rVV10": 2.23, "r²SCAN": 2.14, "PBEsol": 2.34, "LDA": 2.5}, {"member": "2%", "r²SCAN+rVV10": 2.63, "r²SCAN": 2.51, "PBEsol": 2.78, "LDA": 2.99}, {"member": "3%", "r²SCAN+rVV10": 3.12, "r²SCAN": 2.97, "PBEsol": 3.37, "LDA": 3.67}], "agreement": {"margin": 0.015, "all methods": {"on_each_member's_sign": {"agree": 7, "disagree": 0}, "on_each_pair's_order": {"agree": 21, "disagree": 0}}, "r²SCAN against r²SCAN+rVV10": {"on_each_member's_sign": {"agree": 7, "disagree": 0}, "on_each_pair's_order": {"agree": 21, "disagree": 0}, "mean_difference": -0.09, "mean_absolute_difference_as_percent_of_the_mean_size": 4.5, "mean_absolute_difference_in_changes_between_members_as_percent_of_their_mean_size": 4.4}, "PBEsol against r²SCAN+rVV10": {"on_each_member's_sign": {"agree": 7, "disagree": 0}, "on_each_pair's_order": {"agree": 21, "disagree": 0}, "mean_difference": 0.11, "mean_absolute_difference_as_percent_of_the_mean_size": 5.5, "mean_absolute_difference_in_changes_between_members_as_percent_of_their_mean_size": 8.8}, "LDA against r²SCAN+rVV10": {"on_each_member's_sign": {"agree": 7, "disagree": 0}, "on_each_pair's_order": {"agree": 21, "disagree": 0}, "mean_difference": 0.267, "mean_absolute_difference_as_percent_of_the_mean_size": 13.4, "mean_absolute_difference_in_changes_between_members_as_percent_of_their_mean_size": 18.6}}}, {"quantity": "the wurtzite phase's d33 with its plane clamped, in pm/V", "methods_and_checks": ["DFT, for one domain at 0 K, from structures that the learned potential PET-MAD proposed. Each functional has its own relaxations. Against measurements, the constants d of stress-free cells in r²SCAN+rVV10 had errors of −22 to +28% (9 values) in AlN and its alloys."], "members": [{"member": "-3%", "r²SCAN+rVV10": 3.15, "r²SCAN": 2.99, "PBEsol": 3.56, "LDA": 3.68}, {"member": "-2%", "r²SCAN+rVV10": 4.19, "r²SCAN": 4.0, "PBEsol": 4.75, "LDA": 4.9}, {"member": "-1%", "r²SCAN+rVV10": 5.54, "r²SCAN": 5.29, "PBEsol": 6.31, "LDA": 6.51}, {"member": "0%", "r²SCAN+rVV10": 7.33, "r²SCAN": 6.98, "PBEsol": 8.44, "LDA": 8.75}, {"member": "1%", "r²SCAN+rVV10": 9.84, "r²SCAN": 9.31, "PBEsol": 11.53, "LDA": 12.1}, {"member": "2%", "r²SCAN+rVV10": 13.65, "r²SCAN": 12.74, "PBEsol": 16.53, "LDA": 17.87}, {"member": "3%", "r²SCAN+rVV10": 20.37, "r²SCAN": 18.48, "PBEsol": 26.54, "LDA": 30.73}], "agreement": {"margin": 0.05, "all methods": {"on_each_member's_sign": {"agree": 7, "disagree": 0}, "on_each_pair's_order": {"agree": 21, "disagree": 0}}, "r²SCAN against r²SCAN+rVV10": {"on_each_member's_sign": {"agree": 7, "disagree": 0}, "on_each_pair's_order": {"agree": 21, "disagree": 0}, "mean_difference": -0.611, "mean_absolute_difference_as_percent_of_the_mean_size": 6.7, "mean_absolute_difference_in_changes_between_members_as_percent_of_their_mean_size": 9.2}, "PBEsol against r²SCAN+rVV10": {"on_each_member's_sign": {"agree": 7, "disagree": 0}, "on_each_pair's_order": {"agree": 21, "disagree": 0}, "mean_difference": 1.94, "mean_absolute_difference_as_percent_of_the_mean_size": 21.2, "mean_absolute_difference_in_changes_between_members_as_percent_of_their_mean_size": 30.5}, "LDA against r²SCAN+rVV10": {"on_each_member's_sign": {"agree": 7, "disagree": 0}, "on_each_pair's_order": {"agree": 21, "disagree": 0}, "mean_difference": 2.92, "mean_absolute_difference_as_percent_of_the_mean_size": 31.9, "mean_absolute_difference_in_changes_between_members_as_percent_of_their_mean_size": 50.5}}}, {"quantity": "the wurtzite phase's thickness coupling kt², in %", "methods_and_checks": ["DFT, for one domain at 0 K, from structures that the learned potential PET-MAD proposed. Each functional has its own relaxations. Against measurements, the coupling of stress-free cells in r²SCAN+rVV10 had errors of −4 to +94% (7 values) in AlN and its alloys."], "members": [{"member": "-3%", "r²SCAN+rVV10": 3.5, "r²SCAN": 3.2, "PBEsol": 3.9, "LDA": 4.4}, {"member": "-2%", "r²SCAN+rVV10": 5.5, "r²SCAN": 5.0, "PBEsol": 6.0, "LDA": 6.7}, {"member": "-1%", "r²SCAN+rVV10": 8.2, "r²SCAN": 7.5, "PBEsol": 9.0, "LDA": 9.9}, {"member": "0%", "r²SCAN+rVV10": 11.9, "r²SCAN": 10.9, "PBEsol": 13.0, "LDA": 14.4}, {"member": "1%", "r²SCAN+rVV10": 16.9, "r²SCAN": 15.6, "PBEsol": 18.8, "LDA": 20.8}, {"member": "2%", "r²SCAN+rVV10": 24.0, "r²SCAN": 22.0, "PBEsol": 27.1, "LDA": 30.3}, {"member": "3%", "r²SCAN+rVV10": 34.3, "r²SCAN": 31.3, "PBEsol": 40.0, "LDA": 45.6}], "agreement": {"margin": 0.15, "all methods": {"on_each_member's_sign": {"agree": 7, "disagree": 0}, "on_each_pair's_order": {"agree": 21, "disagree": 0}}, "r²SCAN against r²SCAN+rVV10": {"on_each_member's_sign": {"agree": 7, "disagree": 0}, "on_each_pair's_order": {"agree": 21, "disagree": 0}, "mean_difference": -1.26, "mean_absolute_difference_as_percent_of_the_mean_size": 8.4, "mean_absolute_difference_in_changes_between_members_as_percent_of_their_mean_size": 8.5}, "PBEsol against r²SCAN+rVV10": {"on_each_member's_sign": {"agree": 7, "disagree": 0}, "on_each_pair's_order": {"agree": 21, "disagree": 0}, "mean_difference": 1.93, "mean_absolute_difference_as_percent_of_the_mean_size": 12.9, "mean_absolute_difference_in_changes_between_members_as_percent_of_their_mean_size": 16.1}, "LDA against r²SCAN+rVV10": {"on_each_member's_sign": {"agree": 7, "disagree": 0}, "on_each_pair's_order": {"agree": 21, "disagree": 0}, "mean_difference": 3.97, "mean_absolute_difference_as_percent_of_the_mean_size": 26.7, "mean_absolute_difference_in_changes_between_members_as_percent_of_their_mean_size": 31.6}}}, {"quantity": "the wurtzite phase's C33, in GPa", "methods_and_checks": ["DFT, for one domain at 0 K, from structures that the learned potential PET-MAD proposed. Each functional has its own relaxations. Against measurements, the stiffness of stress-free cells in r²SCAN+rVV10 had errors of −16 to +14% (19 values) in AlN and its alloys."], "members": [{"member": "-3%", "r²SCAN+rVV10": 348.0, "r²SCAN": 347.0, "PBEsol": 323.0, "LDA": 336.0}, {"member": "-2%", "r²SCAN+rVV10": 319.0, "r²SCAN": 319.0, "PBEsol": 294.0, "LDA": 305.0}, {"member": "-1%", "r²SCAN+rVV10": 289.0, "r²SCAN": 290.0, "PBEsol": 265.0, "LDA": 274.0}, {"member": "0%", "r²SCAN+rVV10": 259.0, "r²SCAN": 261.0, "PBEsol": 235.0, "LDA": 241.0}, {"member": "1%", "r²SCAN+rVV10": 227.0, "r²SCAN": 230.0, "PBEsol": 203.0, "LDA": 206.0}, {"member": "2%", "r²SCAN+rVV10": 192.0, "r²SCAN": 197.0, "PBEsol": 168.0, "LDA": 167.0}, {"member": "3%", "r²SCAN+rVV10": 153.0, "r²SCAN": 161.0, "PBEsol": 127.0, "LDA": 119.0}], "agreement": {"margin": 1.5, "all methods": {"on_each_member's_sign": {"agree": 7, "disagree": 0}, "on_each_pair's_order": {"agree": 21, "disagree": 0}}, "r²SCAN against r²SCAN+rVV10": {"on_each_member's_sign": {"agree": 7, "disagree": 0}, "on_each_pair's_order": {"agree": 21, "disagree": 0}, "mean_difference": 2.57, "mean_absolute_difference_as_percent_of_the_mean_size": 1.1, "mean_absolute_difference_in_changes_between_members_as_percent_of_their_mean_size": 4.3}, "PBEsol against r²SCAN+rVV10": {"on_each_member's_sign": {"agree": 7, "disagree": 0}, "on_each_pair's_order": {"agree": 21, "disagree": 0}, "mean_difference": -24.6, "mean_absolute_difference_as_percent_of_the_mean_size": 9.6, "mean_absolute_difference_in_changes_between_members_as_percent_of_their_mean_size": 1.0}, "LDA against r²SCAN+rVV10": {"on_each_member's_sign": {"agree": 7, "disagree": 0}, "on_each_pair's_order": {"agree": 21, "disagree": 0}, "mean_difference": -19.9, "mean_absolute_difference_as_percent_of_the_mean_size": 7.8, "mean_absolute_difference_in_changes_between_members_as_percent_of_their_mean_size": 10.4}}}]}